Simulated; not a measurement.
{"formula": "AlP", "space_group": "F-43m", "property": "a dopant's or impurity's charge states, levels and formation energy", "of": {"defect": "Zn on Al's site"}, "series": ["Guests on Al's site in AlP (F-43m)", "Zn on Al's site in different crystals"], "results": {"r²SCAN": {"method": {"name": "r²SCAN supercell at one k-point, searched from several starting structures in PBEsol, corrected for its size, and set against HSE06's band edges, with the energies of the states that are stable or nearly so from a larger supercell of 128 atoms", "program": "VASP 6.6.1 for the supercells and the alignment of the band edges, and our DFT code for the host's permittivities, gap in HSE06 and competing phases, with our own scripts for the search, the relaxations and the size correction", "known_error": "As it's run here, 23 levels of single acceptors were 0.20 eV from measured ones on average, or 48% of their mean depth, and mostly too deep. It gave no value for 1 more, which may be the harder ones. The tests of the method as it's run here weren't blind: the calculation, and our rules for which values count, were refined after results on those cases had been seen, though nothing was fitted to them. With earlier builds and no larger supercell, a blind test missed our pass mark on 15 acceptors, whose depths were 0.20 eV from measured ones on average (75% of the mean depth), and mostly too large. Localised holes have come out as much as 0.8 eV too deep, which for Zn in Ga₂O₃ was 108% of the measured depth. Formation energies were checked only for 8 interstitial 3d metals in Si, and were 0.43 eV (16%) from measured ones on average, and mostly too low.", "formation_energies": "They are VASP's, all lowered by 0.02 eV, which is our DFT code's difference from it on single points at a charge of −1, each with its own elements. That is because VASP's PAW files here are lighter."}, "values": {"host_band_gap_in_HSE06_eV": 2.28, "stable_charges": [0, -1], "further_charges_may_be_stable": true, "transition_levels": [{"charges": "0/-1", "rests_on": "the carrier's orbital in the distorted cell without it, which avoids self-interaction", "above_valence_band_eV": 0.5, "below_conduction_band_eV": 1.78}], "formation_energy_with_fermi_level_at_valence_band_top_eV": {"0": 1.03, "-1": 1.53}, "formation_energy_with_fermi_level_in_mid_gap_eV": 0.39, "growth_for_these_energies": {"favours_the_defect": "most", "chemical_potentials_from_elements_at_0_K_eV": {"Zn": -0.2, "Al": -1.1}, "in_equilibrium_with": ["solid Zn₃P₂ from the Materials Project", "solid ZnP₂ from the Materials Project"]}, "unpaired_electrons": {"0": 1, "-1": 0}}, "bader_charges": {"method": "Bader's partition of r²SCAN's density in our DFT code, on VASP's structures and spins, in units of e. They are usually much smaller than formal charges.", "by_the_cell's_charge": {"−1": {"guest": 0.67, "atom_that_it_replaces": 2.21, "nearest_neighbours": [{"element": "P", "count": 4, "mean_charge": -1.98, "in_the_perfect_crystal": -2.21}]}}}, "second_code": {"method": "Our DFT code repeated the stable states in r²SCAN as single points on VASP's structures and spins, with its own PAW files and its own energies of the elements. It then searched each for a lower electronic state, with the spin free and the atoms held. The structures, the band edges, any change in a larger supercell and any hydrogen-like estimate are taken from the first calculation, so those aren't checked. For a localised carrier only the closed shell at its structure was repeated, since its energy is taken from that.", "levels_above_valence_band": {"(0/−1)": {"VASP_eV": 0.5, "dft_eV": 0.49, "difference_as_percent_of_the_gap": -0.4}}, "formation_energy_from_the_elements_in_mid_gap": {"VASP_eV": 1.3, "dft_eV": 1.29, "difference_as_percent": -1.3}, "search_by_charge": {"−1": "It found no state more than 0.05 eV lower."}}}, "HSE06": {"method": {"name": "HSE06 supercell at one k-point, with the atoms relaxed from where r²SCAN left them after a search in PBEsol, and corrected for its size, with r²SCAN's changes of energy in a larger supercell of 128 atoms", "program": "Our DFT code, after the semilocal runs in VASP 6.6.1, with our own scripts for the search, the relaxations and the size correction", "known_error": "As it's run here, 22 levels of single acceptors were 0.12 eV from measured ones on average, or 29% of their mean depth. It gave no value for 2 more, which may be the harder ones. The tests of the method as it's run here weren't blind: the calculation, and our rules for which values count, were refined after results on those cases had been seen, though nothing was fitted to them. It usually binds a localised hole less deeply than the study in r²SCAN does."}, "values": {"host_band_gap_eV": 2.28, "stable_charges": [0, -1], "further_charges_may_be_stable": true, "transition_levels": [{"charges": "0/-1", "above_valence_band_eV": 0.42, "below_conduction_band_eV": 1.86, "doubt": "Its hole may be widely spread, which in so small a cell makes it too deep"}]}}, "DD-RSH-CAM": {"method": {"name": "DD-RSH-CAM supercell at one k-point, with the atoms relaxed from where r²SCAN left them after a search in PBEsol, and corrected for its size, with r²SCAN's changes of energy in a larger supercell of 128 atoms", "program": "Our DFT code, after the semilocal runs in VASP 6.6.1, with our own scripts for the search, the relaxations and the size correction", "known_error": "As it's run here, 20 levels of single acceptors were 0.53 eV from measured ones on average, or 122% of their mean depth, and mostly too deep. We count that as a miss. It gave no value for 4 more, which may be the harder ones. The tests of the method as it's run here weren't blind: the calculation, and our rules for which values count, were refined after results on those cases had been seen, though nothing was fitted to them. Localised holes have come out over 1 eV too deep, which for Li in MgO is over 150% of the measured depth."}, "values": {"stable_charges": null, "transition_levels": null}}}, "agreement": "The functionals r²SCAN and HSE06 agree that this defect can turn negative (an acceptor level), and that it is stable at a charge of 0 and −1. A level counts here however deep it is, and needn't dope the crystal. Further charges may be stable in each. The defect has no settled list of charges in DD-RSH-CAM. The one level that can be compared is (0/−1): r²SCAN and HSE06 put it 22% and 18% of the way up their gaps, and differ by 4% of the gap. Levels that aren't settled in DD-RSH-CAM are left out of this comparison, and may differ more. These results aren't independent: the hybrids start from r²SCAN's structures and spins, or from each other's, and try no other charge, and r²SCAN takes HSE06's band edges.", "formation_energy_from_the_elements_in_mid_gap": {"about": "The guest comes from its element at 0 K, and any atom that it replaces returns to its own, so no compound limits their chemical potentials. The Fermi level is in the middle of HSE06's gap, and each method has its own lowest charge there. The elements have r²SCAN's structures and magnetic orders in each method, but for weak moments and moves worth under 0.05 eV, and any change that r²SCAN found in a larger supercell is added in each. Unless it's noted otherwise, the r²SCAN and rev-vdW-DF2 values are VASP's, shifted by our DFT code's difference from it on single points in r²SCAN. The HSE06 value comes from the same code and supercells as its levels, with no dispersion forces. The rev-vdW-DF2 value comes from single points in VASP on r²SCAN's structures and spins, at each charge within 0.5 eV of the lowest in r²SCAN. HSE06's and rev-vdW-DF2's formation energies haven't been checked against measurements.", "r²SCAN": {"program": "VASP, shifted towards our DFT code", "charge": -1, "energy_eV": 1.29}, "HSE06": {"program": "our DFT code", "charge": -1, "energy_eV": 1.28, "by_charge_with_fermi_level_at_valence_band_top_eV": {"0": 2.0, "−1": 2.42}}, "rev-vdW-DF2": {"program": "VASP, shifted towards our DFT code", "charge": -1, "energy_eV": 1.26}, "agreement": {"on_the_sign": "they agree", "spread_eV": 0.03, "spread_as_percent_of_the_mean_size": 2}}, "explaining_quantities": {"about": "These are for the first supercell, and the charges that came out stable, except those whose energy is only an estimate. Each functional relaxes from the last one's structure, and stops once it's predicted to gain under 8 meV more (16 in r²SCAN, after its first step), so distances may be a few hundredths of an Å off its own minimum, or still the last one's. One k-point can split bonds that should be equal, by as much as 6% for a soft centre in a narrow gap, and so a splitting of that size doesn't show a real distortion. A guest's move off its site may be false too. Orbitals are Kohn–Sham ones at the supercell's one k-point, which misses the band edges, and count from that functional's own valence-band top with no correction for the cell's charge, so they aren't transition levels. The nearest atoms needn't all be bonded.", "host_band_edges_on_r²SCAN's_structure_with_the_mean_potentials_aligned": {"r²SCAN": {"valence_band_top_eV": 0.0, "conduction_band_bottom_eV": 1.93}, "HSE06": {"valence_band_top_eV": -0.3, "conduction_band_bottom_eV": 1.98}}, "host_static_permittivity_in_r²SCAN_principal_values": [9.5, 9.5, 9.5], "r²SCAN": {"moments_and_shares": "within VASP's atomic spheres", "nearest_atoms_of_the_replaced_atom_Å": {"P": [2.37, 2.37, 2.37, 2.37]}, "by_charge": {"0": {"nearest_atoms_Å": {"P": [2.33, 2.33, 2.36, 2.61]}, "guest_off_its_site_Å": 0.18, "largest_move_of_a_host_atom_Å": 0.07, "percent_of_the_trapped_carrier_on_the_guest": 10}, "-1": {"no_atom_moved_in_this_functional": true, "nearest_atoms_Å": {"P": [2.35, 2.35, 2.36, 2.36]}, "guest_off_its_site_Å": 0.01, "largest_move_of_a_host_atom_Å": 0.04, "the_cell's_moment_μB": 0, "highest_filled_orbital": {"eV": 0.15, "percent_on_the_guest": 8}, "lowest_empty_orbital": {"eV": 2.58, "percent_on_the_guest": 2}}}}, "HSE06": {"moments_and_shares": "Hirshfeld's and Voronoi's, in our DFT code", "nearest_atoms_of_the_replaced_atom_Å": {"P": [2.37, 2.37, 2.37, 2.37]}, "by_charge": {"0": {"nearest_atoms_Å": {"P": [2.36, 2.36, 2.43, 2.43]}, "guest_off_its_site_Å": 0.05, "largest_move_of_a_host_atom_Å": 0.04, "the_cell's_moment_μB": 1, "moment_on_the_guest_μB": 0.07, "highest_filled_orbital": {"eV": -0.04, "percent_on_the_guest": 2}, "lowest_empty_orbital": {"eV": 0.49, "percent_on_the_guest": 7}}, "-1": {"nearest_atoms_Å": {"P": [2.38, 2.38, 2.38, 2.38]}, "guest_off_its_site_Å": 0.01, "largest_move_of_a_host_atom_Å": 0.03, "the_cell's_moment_μB": 0, "highest_filled_orbital": {"eV": 0.1, "percent_on_the_guest": 5}, "lowest_empty_orbital": {"eV": 2.95, "percent_on_the_guest": 1}}}}, "DD-RSH-CAM": {"moments_and_shares": "Hirshfeld's and Voronoi's, in our DFT code", "nearest_atoms_of_the_replaced_atom_Å": {"P": [2.37, 2.37, 2.37, 2.37]}, "by_charge": {"0": {"is_settled": false, "nearest_atoms_Å": {"P": [2.38, 2.38, 2.45, 2.45]}, "guest_off_its_site_Å": 0.04, "largest_move_of_a_host_atom_Å": 0.06, "the_cell's_moment_μB": 1, "moment_on_the_guest_μB": 0.06, "highest_filled_orbital": {"eV": -0.05, "percent_on_the_guest": 2}, "lowest_empty_orbital": {"eV": 0.75, "percent_on_the_guest": 6}}, "-1": {"is_settled": false, "nearest_atoms_Å": {"P": [2.4, 2.4, 2.4, 2.4]}, "guest_off_its_site_Å": 0.0, "largest_move_of_a_host_atom_Å": 0.03, "the_cell's_moment_μB": 0, "highest_filled_orbital": {"eV": 0.09, "percent_on_the_guest": 5}, "lowest_empty_orbital": {"eV": 3.15, "percent_on_the_guest": 1}}}}}, "structure": {"host": {"relaxed_in": "r²SCAN", "relaxed_by": "our DFT code", "cell": {"a": 5.478}, "sites": [["Al", "4a", 0, 0, 0], ["P", "4c", 0.25, 0.25, 0.25]], "starting_structure": "a measured one from the Crystallography Open Database"}, "defect_in_r²SCAN": {"supercell_vectors_Å": [[-8.218, 0.0, 8.218], [0.0, 8.218, 8.218], [-8.218, 8.218, 0.0]], "the_16_nearest_atoms_from_the_guest_by_charge_Å": {"0": [["P", 1.48, 1.25, 1.28], ["P", -1.28, 1.25, -1.49], ["P", -1.27, -1.53, 1.27], ["P", 1.49, -1.54, -1.49], ["Al", -2.63, 2.61, -0.1], ["Al", 0.1, 2.61, 2.64], ["Al", -2.63, -0.11, 2.63], ["Al", 0.07, 2.63, -2.83], ["Al", 2.83, 2.63, -0.07], ["Al", -2.64, -0.11, -2.83], ["Al", 2.83, -0.1, 2.64], ["Al", -2.65, -2.87, -0.09], ["Al", 0.09, -2.87, 2.65], ["Al", 2.82, -0.08, -2.82], ["Al", 0.07, -2.87, -2.84], ["Al", 2.84, -2.87, -0.07]], "-1": [["P", 1.36, 1.35, 1.36], ["P", -1.36, 1.35, -1.36], ["P", 1.36, -1.37, -1.36], ["P", -1.36, -1.37, 1.36], ["Al", -0.03, 2.71, -2.72], ["Al", 2.72, 2.71, 0.02], ["Al", -2.73, 2.71, -0.02], ["Al", 0.02, 2.71, 2.72], ["Al", 2.72, 0.01, 2.72], ["Al", -2.72, 0.01, -2.72], ["Al", 2.72, -0.04, -2.73], ["Al", 2.72, -2.73, -0.03], ["Al", -2.73, -0.04, 2.73], ["Al", 0.03, -2.73, -2.72], ["Al", -0.03, -2.73, 2.72], ["Al", -2.72, -2.73, 0.03]]}}}, "notes": {"on all the methods": ["Charges from +1 to −1 were calculated, in a supercell of 54 atoms whose images lie 11.6 Å apart. There, at one mean-value k-point, away from Γ, VASP relaxed 29 defect structures with PBEsol, and then, with r²SCAN, the best at each charge that the defect held. A relaxation stops, often at its first step in the second functional, once it is predicted to gain under 4 meV more in the first or 8 meV in the second (16 after its first step), and that gain is counted. One that runs out of steps may have up to 50 meV left. The size correction (after Kumagai and Oba) uses a static permittivity of 9.5. Of the structures in PBEsol, 20 began from random distortions, at charges of +1, 0 and −1, and five of these came to no usable end. Where PBEsol left other forms near the best there, the lowest few were relaxed in r²SCAN too. That stage found no clearly lower state that is counted.", "Every value leaves out spin–orbit coupling, which in r²SCAN narrows the host's gap by 0.02 eV (1%).", "The host was relaxed with its symmetry kept. On a coarser k-mesh that both codes took, VASP's gap with the supercell's PAW files differs from our DFT code's in HSE06 by +0.004 eV (+0.2%), and in DD-RSH-CAM by +0.014 eV (+0.6%).", "DD-RSH-CAM's share of exact exchange comes from the electronic permittivity in r²SCAN, and wasn't made self-consistent. Fitted to the screening in the random-phase approximation on r²SCAN's bands, its inverse range is 1.23 Å⁻¹.", "The search can still miss a lower structure. In 91 settled defects of a random sample, twelve further random starting structures at each charge that they held lowered the least energy at some Fermi level by over 0.1 eV in 11, in r²SCAN's first supercell. The median of those falls was 0.4 eV (17% of the gap), and the largest 1.9 eV. Counting unstable charges too, 27 of 424 states fell by over 0.1 eV. This record's values include no such further random structures.", "To scale any error here, 0.1 eV is 4.4% of this crystal's gap in HSE06. The tests and other runs of ours that the methods' notes cite mostly used earlier builds of the programs."], "on r²SCAN": ["Aligned by the mean electrostatic potential, HSE06's valence-band top lies 0.30 eV below r²SCAN's, and its conduction-band bottom 0.05 eV above r²SCAN's, whose gap is 1.93 eV with the supercell's settings. Unless it is said below, a deep level stays put while those edges move, so its depth changes by that edge's shift.", "With r²SCAN, VASP also relaxed the states that are stable or nearly so in a larger supercell, of 128 atoms whose images lie 15.5 Å apart, and corrected them likewise. That changed their energies by +0.07 eV at 0, +0.12 eV at 0 with the hole trapped and −0.01 eV at −1. The results include those changes, while the structures are the first cell's. Any other charge takes the change of the nearest one that was repeated without a trapped carrier. Counting from the valence-band top, the first cell alone gave (0/−1) at 0.63 eV. A still larger cell might move (0/−1) by up to as much again, either way.", "At the level (0/−1) the hole is localised on a single P (one with 3 Al and 1 Zn neighbours), though it is at the point of spreading. Its energy is taken from the orbital that it empties, in the distorted cell with that orbital filled, since r²SCAN would spread it out, and moves with the valence-band top from r²SCAN to HSE06. It isn't known whether the defect can turn positive, since no starting structure put a second hole into the first one's distortion.", "At a charge of −1, it has 4 P at 2.36 Å, where Al had 4 P at 2.37 Å. At a charge of 0 the defect has the localised hole. 32% of its orbital is on one P, with 23% in all on two more P and 10% on one Zn nearby. The first P's 3 bonds to Al, of 2.35 Å, lengthen by 0.03 Å, and its bond to Zn, of 2.36 Å, lengthens by 0.25 Å.", "The following capture's numbers are only for information, and aren't settled, since the carrier is loosely trapped, and in an earlier test in GaN such a one's emission came out 0.8 eV too low, or 23% of its gap. At a charge of 0 the defect can capture an electron from the conduction-band bottom, which frees 1.78 eV. The atoms then move, by 1.8 amu^½ Å in mass-weighted distance, and give 0.24 eV to phonons, so the emission peaks at 1.54 eV. That relaxation includes its change of −0.09 eV from the first supercell to the larger one in r²SCAN. Of the first supercell's 0.33 eV, 0.08 eV is the correction for the cell's size, mostly for the ions' polarisation beyond it. The motion and its forces are only those within the cell. By the forces that set off that motion, the phonons' mean energy is 36 meV, and so the Huang–Rhys factor is 6.6. That makes the band 0.22 eV wide at half its height in the cold, and 0.28 eV at 300 K. The two states' parabolas cross 2.5 eV up, which is the classical barrier to capture without light. Any error in HSE06's gap passes into these energies.", "With the Fermi level less than 0.75 eV below the conduction-band bottom its energy is below zero, so it would form until it had pushed the Fermi level back.", "In GaN, two holes that spread as far over their neighbours as this one still came out about 0.2 eV too deep, or 6% of its gap, in the larger supercell.", "The chemical potentials rest on energies at 0 K in r²SCAN, by our DFT code, of the elements, the host and any competing phases, each relaxed within its symmetry and searched for lower magnetic states in small cells. Those phases were picked from lists of known and predicted crystals by earlier calculations and learned potentials' estimates, so one may have been missed. Unmeasured cells that seem to be only the host with a little of the guest weren't counted.", "Only the nearest neighbours are listed, so longer bonds may be left out."], "on HSE06": ["Our DFT code then relaxed the perfect cell and four of the defect's structures in HSE06, on the same lattice. The perfect cell's atoms hardly moved. The valence-band top is the perfect cell's highest level, moved by HSE06's step from its k-point to the true top, and the gap of 2.3 eV is HSE06's by our DFT code.", "A carrier is widely spread in the hybrid. In so small a cell such a hole's exchange with itself and the size correction tend to make its level too deep, and it may really be shallow.", "At each structure's end our DFT code searched for a lower electronic state, with the net spin free. The atoms were held in that search, so it can miss a state that is lower only once they have moved. For the states that count it found none more than 0.03 eV lower.", "With r²SCAN, VASP also relaxed the states that are stable or nearly so in a larger supercell, of 128 atoms whose images lie 15.5 Å apart, and corrected them likewise. That changed their energies by +0.12 eV at 0 and −0.01 eV at −1. HSE06 wasn't run in that cell, and its energies at those charges are given the same changes. A still larger cell might move a level by up to as much again, either way. Any other charge takes the change of the nearest one that was repeated without a trapped carrier. Where its own hole is spread and not trapped, that state takes the change of the one without it.", "As the Fermi level rises through the gap, the defect's charge goes from 0 to −1. (0/−1) lies 0.42 eV above the valence-band top and 1.86 eV below the conduction-band bottom. No positive state was found to be stable in the gap (but no starting structure put a second hole into the first one's distortion).", "Counting from the valence-band top, the study from r²SCAN's energies, in the same gap, has (0/−1) at 0.50 eV. That study's energy at a charge of 0 isn't plain r²SCAN's, whose self-interaction tends to spread a carrier. The trapped hole's energy is taken from its orbital, as calculated in the same structure without that carrier.", "At a charge of −1, it has 4 P at 2.38 Å, where Al had 4 P at 2.37 Å. At a charge of 0, with one unpaired electron and 47% of the atoms' spin on three P, it has 4 P at 2.36 to 2.43 Å, where Al had 4 P at 2.37 Å.", "The defect's own relaxation in HSE06 gained 0.03 eV at 0 and 0.01 eV at −1. At a charge of 0 a carrier has a wide orbital, which in so small a cell gains up to 0.12 eV too much by exchange with itself, so it may be bound that much less. With self-interaction taken out, the study in r²SCAN traps a hole 0.50 eV from the valence-band top, at a charge of 0. Methods can differ by half an eV or more on such a carrier, even on one structure.", "The following capture's numbers are only for information, and aren't settled, since a carrier has a wide orbital, which so small a cell confines. At a charge of 0 the defect can capture an electron from the conduction-band bottom, which frees 1.86 eV. The atoms then move, by 0.8 amu^½ Å in mass-weighted distance, and give 0.16 eV to phonons, so the emission peaks at 1.70 eV. Of that relaxation, 0.05 eV is the correction for the cell's size, mostly for the ions' polarisation beyond it. The motion and its forces are only those within the cell. By the forces that set off that motion, the phonons' mean energy is 44 meV, and so the Huang–Rhys factor is 3.6. That makes the band 0.20 eV wide at half its height in the cold, and 0.24 eV at 300 K. The two states' parabolas cross 4.6 eV up, which is the classical barrier to capture without light. Any error in HSE06's gap passes into these energies.", "These further numbers aren't settled. A state at a charge of +1 isn't counted, since a carrier is held only weakly or loosely, and a distortion that wasn't calculated might trap it. If it is counted, then by HSE06's own states, at +1, 0 and −1, the uncounted state at a charge of +1 misses being stable by 0.09 eV. The energy of so spread a hole depends on the cell. At its one k-point, the perfect crystal's highest filled level lies 0.12 eV below the valence-band top, and the hole gains up to 0.12 eV by exchange with itself.", "Only the nearest neighbours are listed, so longer bonds may be left out."], "on DD-RSH-CAM": ["Our DFT code then relaxed the perfect cell and four of the defect's structures in DD-RSH-CAM, on the same lattice. The perfect cell's atoms hardly moved. The valence-band top is the perfect cell's highest level, moved by DD-RSH-CAM's step from its k-point to the true top, and the gap of 2.5 eV is DD-RSH-CAM's by our DFT code. DD-RSH-CAM's share of exact exchange falls from 100% at short range to 14% at long range, which is the inverse of the crystal's electronic permittivity, and is half way between at 0.4 Å.", "At each structure's end our DFT code searched for a lower electronic state, with the net spin free. The atoms were held in that search, so it can miss a state that is lower only once they have moved. For the states that count it found none more than 0.03 eV lower.", "With r²SCAN, VASP also relaxed the states that are stable or nearly so in a larger supercell, of 128 atoms whose images lie 15.5 Å apart, and corrected them likewise. That changed their energies by +0.12 eV at 0 and −0.01 eV at −1. DD-RSH-CAM wasn't run in that cell, and its energies at those charges are given the same changes. A still larger cell might move a level by up to as much again, either way. Any other charge takes the change of the nearest one that was repeated without a trapped carrier. Where its own hole is spread and not trapped, that state takes the change of the one without it.", "Its levels in DD-RSH-CAM aren't settled, since at a charge of 0 a carrier has a wide orbital, which in so small a cell gains up to 0.2 eV too much by exchange with itself.", "Counting from the valence-band top, the study from r²SCAN's energies, in HSE06's gap of 2.3 eV, has (0/−1) at 0.50 eV. That puts (0/−1) 1.78 eV below HSE06's conduction-band bottom. That study's energy at a charge of 0 isn't plain r²SCAN's, whose self-interaction tends to spread a carrier. The trapped hole's energy is taken from its orbital, as calculated in the same structure without that carrier.", "These further numbers aren't settled. A state at a charge of +1 isn't counted, since a carrier is held only weakly or loosely, and a distortion that wasn't calculated might trap it. If it is counted, then by DD-RSH-CAM's own states, at +1, 0 and −1, (+1/0) lies 0.03 eV above the valence-band top, and (0/−1) lies 0.55 eV above the valence-band top. The energy of so spread a hole depends on the cell. At its one k-point, the perfect crystal's highest filled level lies 0.12 eV below the valence-band top, and the hole gains up to 0.24 eV by exchange with itself."]}, "run_times": ["HSE06 single point, with a search for lower states, in our DFT code, 2 runs (54 atoms): 53 to 66 s each on 8 vCPUs (AMD EPYC, Intel Xeon).", "HSE06 relaxation, with a search for lower states, in our DFT code, 5 runs (54 atoms): 26 to 313 s each on 8 vCPUs (AMD EPYC, Intel Xeon).", "HSE06 band edges of the host in our DFT code (2 atoms): 4 s on 16 vCPUs (AMD EPYC).", "DD-RSH-CAM single point, with a search for lower states, in our DFT code (54 atoms): 87 s on 8 vCPUs (AMD EPYC).", "DD-RSH-CAM relaxation, with a search for lower states, in our DFT code, 5 runs (54 atoms): 34 to 345 s each on 8 vCPUs (AMD EPYC, Intel Xeon).", "DD-RSH-CAM band edges of the host in our DFT code (2 atoms): 5 s on 16 vCPUs (AMD EPYC).", "HSE06 single point of a reference in our DFT code, 2 runs (1 to 2 atoms): 11 to 15 s each on 8 vCPUs (AMD EPYC).", "r²SCAN single point, with a search for lower states, in our DFT code, 3 runs (54 atoms): 27 to 63 s each on 8 vCPUs (AMD EPYC, Intel Xeon).", "r²SCAN single point of a reference in our DFT code, 2 runs (1 to 2 atoms): 3 to 7 s each on 8 vCPUs (AMD EPYC, Intel Xeon)."]}